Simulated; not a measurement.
{"formula": "Gd3Ga5O12", "space_group": "Ia-3d", "property": "relaxed structure and ground state", "method": {"name": "r²SCAN0", "program": "dft", "in_general": "The crystal is relaxed with density functional theory in a plane-wave PAW code, using r²SCAN0, a hybrid of r²SCAN with a quarter of exact exchange, with spin. DFT starts from a learned potential's guess (PET-MAD or PET-OMat) where that lies near the starting structure, and from the starting structure too where the guess goes far. A few collinear magnetic orders are tried wherever a moment survives, and the relaxation keeps the starting symmetry unless such an order lowers it. All this is at 0 K, for perfectly ordered crystals, without zero-point energy, spin–orbit coupling, a Hubbard U or long-range dispersion forces. Here r²SCAN relaxes each crystal first and searches its magnetic orders. r²SCAN0 then relaxes it again on a coarser k-mesh, and its energy is corrected to the usual mesh by the change that r²SCAN shows between the two. In HSE06, where we tested it, that leaves an error of about 2 meV per atom in an insulator, and up to 20 in a metal. Where both functionals give a crystal no moments and a gap of over 0.15 eV, and r²SCAN shows that the coarser mesh displaces its structure, that is corrected in the same way."}, "structure": {"cell": {"a": 12.312}, "sites": [["Gd", "24c", 0.125, 0, 0.25], ["Ga", "16a", 0, 0, 0], ["Ga", "24d", 0.375, 0, 0.25], ["O", "96h", 0.0291, 0.0536, 0.6491]], "relaxed_in": "r²SCAN0", "starting_structure": "a measured one from the Crystallography Open Database", "before_relaxation": {"space_group": "Ia-3d", "cell": {"a": 12.383}, "sites": [["Gd", "24c", 0.125, 0, 0.25], ["Ga", "16a", 0, 0, 0], ["Ga", "24d", 0.375, 0, 0.25], ["O", "96h", 0.0289, 0.0542, 0.6494]]}}, "values": {"volume_Å3_per_atom": 11.66, "density_g_per_cm3": 7.21, "formation_energy_eV_per_atom": -2.822, "band_gap_eV": 6.45, "least_direct_gap_eV": 6.45, "magnetic_order": "antiferromagnetic", "net_spin_moment_μB_per_formula_unit": 0.0, "largest_atomic_spin_moment_μB": 6.92}, "measured": ["Measured at an unlisted temperature: a = 12.383 Å (Sawada, Journal of Solid State Chemistry, 1997; COD 9013458). The relaxed volume is 1.7% smaller. In the measured cell, the relaxed fractional coordinates put every atom within 0.01 Å of its measured place."], "notes_on_the_results": {"notes": ["Relaxed Gd₃Ga₅O₁₂: space group Ia-3d, 80 atoms in the primitive cell, 11.66 Å³ per atom, 7.21 g/cm³", "Neighbours: Gd has 8 O (4 at 2.36 and 4 at 2.46 Å). Ga1 has 6 O at 1.98 Å [GaO₆ octahedron, angles 85 to 95°]. Ga2 has 4 O at 1.84 Å [GaO₄ tetrahedron, angles 100 to 114°]. O has 2 Ga at 1.84 and 1.98 Å (129° apart) and 2 Gd at 2.36 and 2.46 Å. The shortest Gd–Ga distance is 3.08 Å, Ga–Ga 3.44 Å and Gd–Gd 3.77 Å.", "Formation energy: −2.822 eV per atom, from hcp Gd (space group P6_3/mmc, antiferromagnetic in the lowest state that our search found in r²SCAN0, unlike the real metal), α-Ga (space group Cmce) and O₂ molecules.", "Magnetism: undecided, since the lowest states are too close to rank with confidence. One has a net moment of 7.0 μB per formula unit, and the results here are for another, which is antiferromagnetic, with no net moment. That doubt is from r²SCAN's search. Spins are opposed in 2/3 of the Gd–Gd pairs at 3.77 Å. The moments within atomic spheres, whose radii are about 0.4 of each atom's shortest bond and so grow with it, are Gd ±6.92 μB. r²SCAN searched the magnetic orders from 22 collinear starts, and its best with opposed spins was then relaxed in r²SCAN0, as were parallel spins. In r²SCAN0 it lies 0.3 meV per Gd below them, which is too little to rank them. The order that can't be ranked against this one has a net moment. In r²SCAN itself, the best order with opposed spins lies 0.6 meV per Gd below parallel spins.", "r²SCAN had relaxed the crystal to 11.85 Å³ per atom.", "Band gap (r²SCAN0): 6.45 eV, direct, at Γ. On this structure r²SCAN's gap is 4.18 eV, and direct."]}, "run_times": {"this_calculation": ["The learned potential PET-OMat, first guess at the structure, which DFT may not use (80 atoms): 6 s on 4 vCPUs (AMD EPYC).", "r²SCAN single point, 30 runs (80 atoms, spin-polarised): from 44 s (2×2×2 k-mesh, light settings) to 6.0 min (4×4×4 k-mesh) on 16 vCPUs, summing to 64 min.", "r²SCAN single point, 2 runs (80 atoms, 2 k-points, spin-polarised): 1.7 min each on 4 vCPUs (AMD EPYC).", "r²SCAN relaxation (80 atoms, 3×3×3 k-mesh, spin-polarised, 5 steps): 4.8 min on 16 vCPUs (Intel Xeon).", "r²SCAN0 single point, 5 runs (80 atoms, spin-polarised): from 5.1 min (2 k-points) to 15 min (4 k-points) on 32 vCPUs, summing to 42 min.", "PBEsol+U single point (80 atoms, 2×2×2 k-mesh, spin-polarised): 33 s on 16 vCPUs (AMD EPYC).", "PBEsol+U single point (80 atoms, 2×2×2 k-mesh, spin-polarised): 1.9 min on 4 vCPUs (AMD EPYC).", "r²SCAN0 relaxation, 2 runs (80 atoms, 2 k-points, spin-polarised, 4 steps): 15 to 17 min each on 32 vCPUs (AMD EPYC).", "r²SCAN single point with band energies, 2 runs (80 atoms, 45 k-points, spin-polarised): 6.6 min (bands at 14 k-points) and 8.0 min (bands at 9 k-points) on 16 vCPUs.", "Together these used 62 vCPU-hours."]}}